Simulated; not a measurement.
{"material": "amorphous Ge₃₅Sb₃₂Te₃₃", "nominal_atomic_percent": {"Ge": 35.0, "Sb": 32.0, "Te": 33.0}, "how_its_cells_were_made": "A learned potential (a NEP) cooled 6 melts of about 100 atoms (starting temperature 1200 K) at 0.7 K/ps, under 0.3 GPa, and another, PET-MAD, annealed them. VASP, in r²SCAN+rVV10 without spin, then relaxed each glass's atoms and volume at 0 K. The melts were cooled under a load, which was chosen to bring six trial glasses near their measured densities. So fast a quench leaves more disorder than a real glass has, and the composition may really crystallise or unmix.", "cell": "Number 3 of 6. One cell's values scatter about the glass's.", "atoms_in_the_cell": {"Ge": 35, "Sb": 32, "Te": 33}, "structure": {"method": "A learned potential's quench, last relaxed in r²SCAN+rVV10 by our DFT code.", "cubic_cell_side_angstrom": 14.571, "positions_angstrom": {"Ge": [[4.6, 10.35, 4.62], [10.28, 1.44, 9.46], [14.36, 13.28, 12.61], [1.08, 6.22, 4.06], [13.9, 8.31, 6.88], [6.24, 9.05, 1.33], [14.17, 0.43, 10.91], [13.69, 3.2, 6.89], [8.12, 6.8, 1.6], [6.73, 12.54, 2.64], [1.02, 6.62, 7.56], [4.52, 5.22, 4.76], [5.64, 2.54, 12.55], [13.43, 11.38, 6.87], [3.14, 7.67, 7.01], [10.9, 8.62, 9.15], [12.18, 14.43, 9.59], [0.83, 9.9, 12.42], [3.49, 1.44, 5.62], [0.31, 1.0, 7.19], [11.93, 5.34, 14.51], [2.44, 3.32, 2.02], [12.0, 6.92, 7.67], [13.17, 13.86, 7.44], [0.85, 4.72, 6.03], [13.04, 11.18, 12.05], [11.39, 10.9, 8.32], [2.67, 10.06, 7.47], [9.49, 13.48, 0.74], [2.05, 12.47, 9.83], [11.91, 13.16, 1.22], [3.08, 3.78, 6.18], [6.16, 13.01, 13.12], [9.53, 11.34, 6.7], [14.02, 14.18, 0.3]], "Sb": [[0.09, 10.55, 1.89], [0.51, 6.29, 10.17], [8.4, 14.14, 9.36], [9.71, 3.74, 0.4], [10.89, 12.3, 10.55], [6.2, 1.49, 8.68], [11.55, 2.85, 5.32], [6.96, 1.77, 0.26], [12.39, 12.32, 3.84], [3.37, 7.57, 4.32], [13.93, 2.29, 0.36], [4.29, 14.22, 7.41], [3.45, 4.19, 12.87], [6.73, 5.72, 6.09], [10.04, 3.45, 7.73], [9.95, 2.67, 11.87], [8.47, 14.56, 13.06], [9.62, 9.11, 13.28], [7.97, 10.51, 11.34], [8.26, 8.3, 9.52], [4.23, 3.99, 8.58], [7.34, 2.78, 6.25], [8.68, 13.9, 6.41], [11.58, 5.76, 3.66], [12.48, 4.57, 8.93], [5.18, 6.67, 8.41], [5.38, 6.95, 12.64], [11.42, 14.52, 5.55], [2.0, 3.78, 10.37], [1.86, 0.7, 9.38], [5.09, 4.01, 2.44], [1.31, 0.1, 4.83]], "Te": [[10.13, 10.67, 4.19], [5.23, 14.09, 0.91], [2.53, 1.9, 14.34], [2.23, 12.25, 12.51], [4.29, 10.77, 1.99], [4.8, 0.25, 11.53], [0.37, 2.36, 3.43], [13.32, 2.57, 12.11], [7.45, 9.88, 7.3], [1.45, 13.02, 1.55], [8.7, 0.01, 2.96], [2.06, 11.17, 5.2], [8.76, 4.5, 3.0], [7.29, 8.26, 3.72], [5.5, 9.82, 12.6], [5.8, 12.77, 5.35], [2.44, 8.16, 11.13], [0.41, 10.44, 8.9], [12.35, 10.73, 0.11], [12.04, 8.42, 11.53], [8.24, 6.6, 12.66], [13.66, 7.92, 4.21], [7.39, 3.75, 10.94], [11.36, 1.79, 1.56], [10.87, 7.48, 1.38], [1.35, 8.76, 0.12], [11.08, 5.41, 11.84], [5.63, 1.62, 4.1], [4.32, 11.29, 9.11], [8.37, 11.09, 0.77], [0.95, 5.44, 1.55], [4.75, 6.78, 0.84], [10.15, 6.79, 5.84]]}}, "density": {"method": "The volume that VASP's r²SCAN+rVV10 gave after the learned potential's quench.", "known_error": "It was about 4% under the measured density in 32 chalcogenide glasses and films.", "g_per_cm3": 5.72}, "thermal_conductivity": {"method": "Calculated by the harmonic theory of Allen and Feldman, in r²SCAN+rVV10 without spin, by our plane-wave PAW DFT code. That relaxed the cell's atoms again at its volume, to 0.003 eV/Å, and found its force constants by perturbation theory, at 300 eV and Γ. They were interpolated to 4×4×4 wavevectors. The long-ranged forces of the Born charges are left out in this cell, where the filled and empty levels at that k-point, which may be a defect's, lie within 0.5 eV, and the levels there are smeared by 0.05 eV. A mode's diffusivity sums its couplings to the others by the heat flux, and we gave that sum's delta function a Gaussian's standard deviation of 0.34 meV, which is four spacings of the lower half of the modes. The modes have Bose–Einstein statistics, and the structure is frozen at every temperature. Anharmonicity, the long free paths of sound waves, any electrons' heat and a film's interfaces are left out.", "known_error": "It usually reads low, and it failed its check on changes. For about 35 chalcogenide glasses and films at room temperature, it gave a median of about 0.75 of the measured value, and 0.6 to 1.15 for eight in ten. Most bulk selenides read about 0.7, as did Ge₂Sb₂Te₅, the best-measured film, while one laboratory's films and two Te-rich glasses mostly read high. It followed the changes among bulk Ge–Ga–Se glasses, but among like tellurides it did worse than assuming none. Other temperatures are unchecked, and many such glasses soften or crystallise below 600 K.", "cautions": ["Some of these results are doubtful; see the notes after them."], "at_300_k_w_per_m_k": 0.166, "along_x_y_and_z_at_300_k_w_per_m_k": [0.157, 0.185, 0.155], "by_temperature_w_per_m_k": {"100 K": 0.154, "150 K": 0.161, "200 K": 0.164, "250 K": 0.165, "300 K": 0.166, "400 K": 0.166, "500 K": 0.167, "600 K": 0.167}, "notes_on_the_results": {"cautions": ["In this cell, some interpolated modes away from Γ are imaginary, and are left out."]}}, "run_times": ["r²SCAN+rVV10 relaxation, perturbation theory and Allen–Feldman sums in our DFT code (100 atoms): 800 s on 16 vCPUs (AMD EPYC)."]}